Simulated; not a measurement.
{"formula": "Cs3K2AgSb2", "space_group": "R-3m", "property": "relaxed structure and formation energy", "method": {"name": "r²SCAN+rVV10", "program": "dft"}, "notes": ["A learned potential took the relaxation's first steps, and DFT finished it. No distortion of lower symmetry was looked for, except any that an order of spins or orbitals brings, so the crystal may be unstable against one.", "The values with spin–orbit coupling rest on a further run, with no atom moved. All the others leave it out.", "The hull is built from a list of measured and predicted phases of these elements, in the same method. Most of those were relaxed by a learned potential and then loosely by DFT, which in a few left the potential's cell as it was.", "In our tests the cohesive energies of 22 transition metals missed by 0.4 eV per atom on average, and a compound carries its elements' errors in proportion.", "A label such as Cs1 counts that element's sites, in the structure's order.", "The formation energy is relative to bcc Cs, bcc K, fcc Ag and rhombohedral Sb.", "Our list of phases has no other structure of this formula, so none was compared.", "The gap in r²SCAN+rVV10 is typically 20 to 30% too narrow, by our tests.", "With spin–orbit coupling a gap in r²SCAN+rVV10 is usually too narrow, so it needn't be nearer the real one than the gap without."], "values": {"formation_energy_eV_per_atom": -0.564, "energy_above_hull_meV_per_atom": 0, "cohesive_energy_eV_per_atom": 2.18, "band_gap_eV": 1.62, "gap_is_direct": false, "least_direct_gap_eV": 1.82, "density_g_per_cm3": 4.25, "volume_Å3_per_atom": 40.45, "magnetic_order": "none", "formation_energy_with_spin_orbit_eV_per_atom": -0.564, "band_gap_with_spin_orbit_eV": 1.47, "least_direct_gap_with_spin_orbit_eV": 1.64, "dimensions_of_bonding": 3, "is_polar": false, "nearest_neighbours_Å": {"Ag–Sb": 2.68, "K–Sb": 3.59, "Cs–Ag": 3.68, "Cs–K": 3.84}, "neighbours": {"Cs1": "6 K at 3.84 Å, 2 Cs at 4.01 Å and 6 Sb at 4.19 Å", "Cs2": "3 Ag at 3.68 Å, 4 Cs (3 at 3.96 and 1 at 4.01 Å), 3 Sb at 4.02 Å and 4 K (1 at 4.32 and 3 at 4.43 Å)", "K": "4 Sb (1 at 3.59 and 3 at 3.66 Å) and 7 Cs (3 at 3.84, 1 at 4.32 and 3 at 4.43 Å)", "Ag": "2 Sb at 2.68 Å (180° apart) and 6 Cs at 3.68 Å", "Sb": "1 Ag at 2.68 Å, 4 K (1 at 3.59 and 3 at 3.66 Å) and 6 Cs (3 at 4.02 and 3 at 4.19 Å) [3 more Cs at 5.03 Å]"}, "lowest_mixture_of_other_formulas": [{"formula": "Cs2AgSb", "space_group": "Cmcm", "share_of_atoms": 0.5, "formation_energy_eV_per_atom": -0.504, "structure_is_by_analogy": true}, {"formula": "CsK2Sb", "space_group": "Fm-3m", "share_of_atoms": 0.5, "formation_energy_eV_per_atom": -0.595, "structure_is_from": "the Materials Project"}], "energy_above_that_mixture_meV_per_atom": -14}, "structure": {"cell": {"a": 6.195, "c": 29.209}, "sites": [["Cs", "3a", 0, 0, 0], ["Cs", "6c", 0, 0, 0.1374], ["K", "6c", 0, 0, 0.2852], ["Ag", "3b", 0, 0, 0.5], ["Sb", "6c", 0, 0, 0.4082]], "relaxed_in": "r²SCAN+rVV10", "before_relaxation": {"source": "a calculated one from the Open Quantum Materials Database", "space_group": "R-3m", "cell": {"a": 6.312, "c": 29.806}, "sites": [["Cs", "3a", 0, 0, 0], ["Cs", "6c", 0, 0, 0.1359], ["K", "6c", 0, 0, 0.2845], ["Ag", "3b", 0, 0, 0.5], ["Sb", "6c", 0, 0, 0.4088]]}}, "notes_on_the_results": {"notes": ["The relaxed crystal is itself among the listed phases, one from OQMD.", "No moments survive from a start with parallel spins.", "The band gap is indirect, from the zone-boundary point k = (0, 0, 1.5) to Γ. The least direct gap lies at the zone-boundary point k = (0, 0, 1.5). Here k is in the reciprocal axes of the conventional cell."], "on_the_method": {"known_error": "On compounds with a large volume per atom in our tests, it missed measured formation enthalpies by 0.06 eV per atom and volumes by 1.7% on average. Its competing phases and elements may have used any of our builds. Put on one zero, their energies agreed within 0.13 meV per atom in nine of ten, but about one magnetic run in fifty ended in another state."}}, "run_times": {"relaxation_and_ground_state": ["The learned potential PET-MAD, first guess at the structure, which DFT may not use (8 atoms): 11 s on 4 vCPUs (Intel Xeon).", "r²SCAN+rVV10 single point, 2 runs (8 atoms): 10 s (25 k-points) and 14 s (32 k-points, spin-polarised) on 4 vCPUs (Intel Xeon).", "r²SCAN+rVV10 relaxation (8 atoms, 32 k-points, 6 steps): 22 s on 4 vCPUs (Intel Xeon).", "r²SCAN+rVV10 relaxation (8 atoms, 108 k-points, 3 steps): 12 s on 16 vCPUs (Intel Xeon).", "r²SCAN+rVV10 single point with band energies, 2 runs (8 atoms, 32 k-points): 11 s (bands at 6 k-points) and 20 s (bands at 40 k-points) on 4 vCPUs (Intel Xeon).", "r²SCAN+rVV10+SOC single point with band energies, 2 runs (8 atoms, 25 k-points): 10 s (bands at 8 k-points) and 16 s (with a search for the band edges over many further k-points) on 16 vCPUs (Intel Xeon).", "Together these used 16 vCPU-minutes."]}}